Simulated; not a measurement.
{"formula": "HfTe2", "space_group": "P-3m1", "property": "sound speeds, the Debye temperature, and rough estimates of the thermal conductivity", "method": {"name": "Christoffel's equation for sound, starting from the crystal as relaxed in MS2", "program": "VASP 6.6.1", "run_in": "MS2", "by_quantity": ["Debye temperature, longitudinal speed of sound, transverse speed of sound: MS2, from the elastic constants"], "in_general": "The elastic constants, from strained cells in the ground state's own method, give the speeds and the Debye temperature. Cahill's model gives the conductivity of a glass, and Slack's formula a rough one for the crystal, with no scattering calculated and the anharmonicity guessed from Poisson's ratio. In our test on 51 measured crystals, with r²SCAN's elastic constants, Slack's was typically off by a factor of 2.6, either way. The ground state's own program gives the stresses. Our own scripts fit the elastic constants to them, and apply the published formulas.", "caveats": ["MS2 has no long-range dispersion forces, so any speed that rests on contacts between neutral layers, chains or molecules is unsure."]}, "notes": ["MS2 has no long-range dispersion forces, so any speed that rests on contacts between neutral layers, chains or molecules is unsure."], "structure": {"cell": {"a": 3.902, "c": 6.821}, "sites": [["Hf", "1a", 0, 0, 0], ["Te", "2d", "1/3", "2/3", 0.2597]], "relaxed_in": "MS2", "starting_structure": "a calculated one from the Materials Project"}, "values": {"longitudinal_sound_speed_of_a_polycrystal_in_km/s": 2.27, "shear_sound_speed_of_a_polycrystal_in_km/s": 1.49, "Debye_mean_of_the_sound_speeds_in_km/s": 1.55, "highest_sound_speed_in_any_direction_in_km/s": 2.9, "lowest_sound_speed_in_any_direction_in_km/s": 1.22, "acoustic_impedance_of_a_polycrystal_in_MRayl": 18.2, "Debye_temperature_from_the_elastic_constants_in_K": 149, "least_lattice_thermal_conductivity_at_300_K_by_Cahill's_model_in_W/(m_K)": 0.3, "lattice_thermal_conductivity_at_300_K_by_Slack's_formula_in_W/(m_K)": null}, "notes_on_the_results": {"notes": ["Sound, from the elastic constants by VASP's MS2: in a polycrystal 2.27 km/s lengthwise and 1.49 in shear, from a bulk modulus of 17.6 GPa, a shear modulus of 17.8 GPa and a density of 8.01 g/cm³. Its acoustic impedance is 18.2 MRayl.", "The three waves' speeds in km/s are 2.88, 1.94 and 1.22 along a; 1.56, 1.26 and 1.26 along c. Over all directions they range from 1.22 to 2.90.", "Debye temperature: 149 K, from a mean speed of 1.55 km/s, which is over the single crystal's directions and weights the slowest waves most.", "Cahill's model gives 0.30 W/(m K) at 300 K for the conductivity that its lattice would have as a glass, which is roughly the least that it could have.", "In MS2 it is a metal, whose electrons carry and scatter heat, so Slack's estimate is left out."]}, "run_times": {"this_calculation": ["The learned potential PET-OMat, finite-difference Hessian to precondition DFT's relaxation, 4 runs (3 atoms): 11 to 15 s each on 4 vCPUs (AMD EPYC), summing to 48 s.", "VASP, MS2 relaxation in a fixed cell for the elastic constants, 4 runs (3 atoms, 3,971 k-points, 3 steps): 5.4 to 6.9 min each on 32 vCPUs, summing to 24 min.", "Together these used 13 vCPU-hours."]}}